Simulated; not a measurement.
{"formula": "Al4SiO8", "space_group": "C2/m", "property": "band gap", "method": {"name": "HSE06, without phonons or spin–orbit coupling, but for the values that name the coupling", "program": "dft"}, "notes": ["Coordinates of k are in the reciprocal axes of the conventional cell."], "values": {"band_gap_eV": 6.63, "gap_type": "indirect", "valence_top_at": "zone-boundary point k = (1, 0, −0.5)", "conduction_bottom_at": "Γ", "least_direct_gap_eV": 6.68, "least_direct_gap_at": "Γ", "band_gap_with_spin_orbit_eV": 6.63}, "measured": ["Measured on Al4SiO8 (mullite, Pbam): band gap 7.7 eV (single crystal, electron energy loss).", "Measured on Al4SiO8 (mullite, Pbam): band gap 7.7 eV (single crystal, 2:1-mullite)."], "structure": {"cell": {"a": 11.779, "b": 2.854, "c": 9.036, "beta": 125.56}, "sites": [["Al", "4i", 0.2415, 0, 0.6399], ["Al", "4i", 0.4611, 0, 0.2804], ["Si", "2a", 0, 0, 0], ["O", "4i", 0.1116, 0, 0.6974], ["O", "4i", 0.1577, 0, 0.2116], ["O", "4i", 0.3558, 0, 0.5391], ["O", "4i", 0.4427, 0, 0.0728]], "relaxed_in": "r²SCAN", "starting_structure": "a calculated one from the Open Quantum Materials Database"}, "ground_state": {"method": "r²SCAN", "program": "dft", "energy_above_hull_meV_per_atom": 61, "band_gap_eV": 5.53, "magnetic_order": "none"}, "notes_on_the_results": {"notes": ["Spin–orbit coupling doesn't change the gap in r²SCAN on this structure, and so is taken not to change HSE06's."], "on_the_method": {"known_error": "In our tests on 19 crystals other than halides to which it gave over 6 eV, HSE06 missed the measured gap, mostly an edge of absorption, by 0.65 eV on average, and was usually too narrow."}}, "run_times": {"this_property": ["HSE06 single point with band energies (13 atoms, 48 k-points, bands at 2 k-points): 6 s on 16 vCPUs (AMD EPYC).", "r²SCAN+SOC single point with band energies (13 atoms, 80 k-points, with a search for the band edges over many further k-points): 8 s on 16 vCPUs (AMD EPYC).", "Together these used 3.7 vCPU-minutes.", "Of these, the runs added for a study of the band edges with spin–orbit coupling (methods run: r²SCAN+SOC) used 2.1 vCPU-minutes.", "A calculation may also rest on runs that weren't added for it."]}}